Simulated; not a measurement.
{"formula": "CdTe", "space_group": "F-43m", "property": "a dopant's or impurity's charge states, levels and formation energy", "of": {"defect": "Si on Cd's site"}, "series": ["Guests on Cd's site in CdTe (F-43m)", "Si on Cd's site in different crystals"], "results": {"r²SCAN+rVV10": {"method": {"name": "r²SCAN+rVV10 supercell at one k-point, searched from several starting structures in PBEsol, corrected for its size, and set against HSE06's band edges, with the energies of the states that are stable or nearly so from a larger supercell of 128 atoms at four k-points", "program": "VASP 6.6.1 for the supercells and the alignment of the band edges, and our DFT code for the host's permittivities, gap in HSE06 and competing phases, with our own scripts for the search, the relaxations and the size correction", "known_error": "As it's run here, against 16 measured levels of s and p elements on a site (12 in Si or Ge), this method was 0.09 eV off on average, or 7% of the gap (34% at worst), where guessing mid-gap is 31% off. That passed our mark. It gave no value for 2 more. The tests of the method as it's run here weren't blind: the calculation, and our rules for which values count, were refined after results on those cases had been seen, though nothing was fitted to them. Formation energies were checked only for 8 interstitial 3d metals in Si, and were 0.43 eV (16%) from measured ones on average, and mostly too low.", "formation_energies": "They are VASP's, all lowered by 0.02 eV, which is our DFT code's difference from it on single points at a charge of +2, each with its own elements. That is because VASP's PAW files here are lighter."}, "values": {"host_band_gap_in_HSE06_eV": 1.57, "stable_charges": [2, 1, 0], "further_charges_may_be_stable": true, "transition_levels": [{"charges": "+2/+1", "above_valence_band_eV": 0.9, "below_conduction_band_eV": 0.67}, {"charges": "+1/0", "above_valence_band_eV": 1.14, "below_conduction_band_eV": 0.44}], "formation_energy_with_fermi_level_at_valence_band_top_eV": {"+2": -0.23, "+1": 0.67, "0": 1.81}, "formation_energy_with_fermi_level_in_mid_gap_eV": 1.34, "growth_for_these_energies": {"favours_the_defect": "most", "chemical_potentials_from_elements_at_0_K_eV": {"Si": 0.0, "Cd": -0.87}, "in_equilibrium_with": ["elemental Si", "solid Si₂Te₃ from our own calculations"]}, "unpaired_electrons": {"+2": 0, "+1": 1, "0": 0}, "capture_of_a_carrier": {"check_of_the_relaxation_energy": {"method": "r²SCAN+rVV10 in VASP, on its own structures, corrected for each cell's size", "in_the_first_supercell_at_one_k_point_eV": 0.43, "in_128_atoms_with_four_k_points_eV": 0.4}, "charge_before": 1, "captures": "hole", "zero_phonon_line_eV": 0.9, "relaxation_energy_eV": 0.43, "mean_phonon_energy_meV": 15, "huang_rhys_factor": 29.0, "classical_barrier_to_nonradiative_capture_eV": 0.13, "emission_peak_if_radiative_eV": 0.47, "emission_width_at_300_K_eV": 0.35}}, "bader_charges": {"method": "Bader's partition of r²SCAN+rVV10's density in our DFT code, on VASP's structures and spins, in units of e. They are usually much smaller than formal charges.", "by_the_cell's_charge": {"+2": {"guest": 0.81, "atom_that_it_replaces": 0.61, "nearest_neighbours": [{"element": "Te", "count": 4, "mean_charge": -0.5, "in_the_perfect_crystal": -0.61}]}, "+1": {"guest": 0.6, "atom_that_it_replaces": 0.61, "nearest_neighbours": [{"element": "Te", "count": 4, "mean_charge": -0.52, "in_the_perfect_crystal": -0.61}]}, "0": {"guest": 0.5, "atom_that_it_replaces": 0.61, "nearest_neighbours": [{"element": "Te", "count": 4, "mean_charge": -0.57, "in_the_perfect_crystal": -0.61}]}}}, "second_code": {"method": "Our DFT code repeated the stable states in r²SCAN+rVV10 as single points on VASP's structures and spins, with its own PAW files and its own energies of the elements. It then searched each for a lower electronic state, with the spin free and the atoms held. The structures, the band edges, any change in a larger supercell and any hydrogen-like estimate are taken from the first calculation, so those aren't checked.", "levels_above_valence_band": {"(+2/+1)": {"VASP_eV": 0.9, "dft_eV": 0.92, "difference_as_percent_of_the_gap": 1.1}, "(+1/0)": {"VASP_eV": 1.14, "dft_eV": 1.15, "difference_as_percent_of_the_gap": 0.6}}, "formation_energy_from_the_elements_in_mid_gap": {"VASP_eV": 2.24, "dft_eV": 2.22, "difference_as_percent": -1.1}, "search_by_charge": {"+2": "It found no state more than 0.05 eV lower.", "+1": "It found no state more than 0.05 eV lower.", "0": "It found no state more than 0.05 eV lower."}}, "g0w0": {"method": "Our DFT code ran G₀W₀ from r²SCAN, without spin–orbit coupling, on the host's own cell, with a k-mesh of 4×4×4, and on the defect's closed shells, with the supercell's 54 sites and one k-point. A closed shell's quasiparticle gives the level with the atoms held, and our own code corrects that for the cell's size, taking its charge as a point. VASP's energy of the relaxation that follows is added where an electron leaves, and subtracted where one arrives. A level that takes several electrons at once is the mean of its steps. These levels weren't converged in the cell's size or checked against measurements, and a d or f level can depend strongly on the functional from which G₀W₀ starts.", "host's_gap_eV": 1.75, "levels": {"(+2/+1)": {"r²SCAN+rVV10's_level_as_percent_of_HSE06's_gap": 57, "G₀W₀'s_level_above_its_valence_band_eV": 1.09, "as_percent_of_its_gap": 62, "steps": [{"from_charge": 2, "to_charge": 1, "G₀W₀'s_level_with_the_atoms_held_eV": 1.32, "r²SCAN+rVV10's_relaxation_energy_eV": 0.33, "change_in_a_larger_supercell_eV": 0.1}]}, "(+1/0)": {"r²SCAN+rVV10's_level_as_percent_of_HSE06's_gap": 72, "G₀W₀'s_level_above_its_valence_band_eV": 1.25, "as_percent_of_its_gap": 71, "steps": [{"from_charge": 0, "to_charge": 1, "G₀W₀'s_level_with_the_atoms_held_eV": 0.83, "r²SCAN+rVV10's_relaxation_energy_eV": 0.31, "change_in_a_larger_supercell_eV": 0.11}]}}}}, "HSE06": {"method": {"name": "HSE06 supercell at one k-point, with the atoms relaxed from where r²SCAN+rVV10 left them after a search in PBEsol, and corrected for its size, with r²SCAN+rVV10's changes of energy in a larger supercell of 128 atoms at four k-points", "program": "Our DFT code, after the semilocal runs in VASP 6.6.1, with our own scripts for the search, the relaxations and the size correction", "known_error": "As it's run here, against 18 measured levels of s and p elements on a site (13 in Si or Ge), this method was 0.08 eV off on average, or 9% of the gap (36% at worst), and mostly too high, where guessing mid-gap is 32% off. That passed our mark. The tests of the method as it's run here weren't blind: the calculation, and our rules for which values count, were refined after results on those cases had been seen, though nothing was fitted to them."}, "values": {"host_band_gap_eV": 1.57, "stable_charges": [2, 1, 0], "further_charges_may_be_stable": true, "transition_levels": [{"charges": "+2/+1", "above_valence_band_eV": 1.0, "below_conduction_band_eV": 0.57}, {"charges": "+1/0", "above_valence_band_eV": 1.14, "below_conduction_band_eV": 0.44}], "capture_of_a_carrier": {"check_of_the_relaxation_energy": {"method": "r²SCAN+rVV10 in VASP, on its own structures, corrected for each cell's size", "in_the_first_supercell_at_one_k_point_eV": 0.43, "in_128_atoms_with_four_k_points_eV": 0.4}, "charge_before": 1, "captures": "hole", "zero_phonon_line_eV": 1.0, "relaxation_energy_eV": 0.46, "mean_phonon_energy_meV": 15, "huang_rhys_factor": 31.1, "classical_barrier_to_nonradiative_capture_eV": 0.16, "emission_peak_if_radiative_eV": 0.54, "emission_width_at_300_K_eV": 0.37}}}, "DD-RSH-CAM": {"method": {"name": "DD-RSH-CAM supercell at one k-point, with the atoms relaxed from where r²SCAN+rVV10 left them after a search in PBEsol, and corrected for its size, with r²SCAN+rVV10's changes of energy in a larger supercell of 128 atoms at four k-points", "program": "Our DFT code, after the semilocal runs in VASP 6.6.1, with our own scripts for the search, the relaxations and the size correction", "known_error": "As it's run here, against 16 measured levels of s and p elements on a site (13 in Si or Ge), this method was 0.10 eV off on average, or 10% of the gap (42% at worst), and mostly too high, where guessing mid-gap is 31% off. That passed our mark. It gave no value for 2 more. The tests of the method as it's run here weren't blind: the calculation, and our rules for which values count, were refined after results on those cases had been seen, though nothing was fitted to them."}, "values": {"host_band_gap_eV": 1.96, "stable_charges": [2, 1, 0], "further_charges_may_be_stable": true, "transition_levels": [{"charges": "+2/+1", "above_valence_band_eV": 1.19, "below_conduction_band_eV": 0.78}, {"charges": "+1/0", "above_valence_band_eV": 1.33, "below_conduction_band_eV": 0.64}], "capture_of_a_carrier": {"check_of_the_relaxation_energy": {"method": "r²SCAN+rVV10 in VASP, on its own structures, corrected for each cell's size", "in_the_first_supercell_at_one_k_point_eV": 0.43, "in_128_atoms_with_four_k_points_eV": 0.4}, "charge_before": 1, "captures": "hole", "zero_phonon_line_eV": 1.19, "relaxation_energy_eV": 0.46, "mean_phonon_energy_meV": 15, "huang_rhys_factor": 30.2, "classical_barrier_to_nonradiative_capture_eV": 0.28, "emission_peak_if_radiative_eV": 0.72, "emission_width_at_300_K_eV": 0.37}}}}, "agreement": "The functionals r²SCAN+rVV10, HSE06 and DD-RSH-CAM agree that this defect can turn positive (a donor level), and that it is stable at a charge of +2, +1 and 0. A level counts here however deep it is, and needn't dope the crystal. Further charges may be stable in each. Of the levels that can be compared, (+2/+1) differs most: r²SCAN+rVV10, HSE06 and DD-RSH-CAM put it 57%, 64% and 61% of the way up their gaps, and differ by 7% of the gap. These results aren't independent: the hybrids start from r²SCAN+rVV10's structures and spins, or from each other's, and try no other charge, and r²SCAN+rVV10 takes HSE06's band edges.", "formation_energy_from_the_elements_in_mid_gap": {"about": "The guest comes from its element at 0 K, and any atom that it replaces returns to its own, so no compound limits their chemical potentials. The Fermi level is in the middle of HSE06's gap, and each method has its own lowest charge there. The elements have r²SCAN's structures and magnetic orders in each method, but for weak moments and moves worth under 0.05 eV, and any change that r²SCAN found in a larger supercell is added in each. Unless it's noted otherwise, the r²SCAN and rev-vdW-DF2 values are VASP's, shifted by our DFT code's difference from it on single points in r²SCAN. The HSE06 value comes from the same code and supercells as its levels, with no dispersion forces. The rev-vdW-DF2 value comes from single points in VASP on r²SCAN's structures and spins, at each charge within 0.5 eV of the lowest in r²SCAN. HSE06's and rev-vdW-DF2's formation energies haven't been checked against measurements.", "r²SCAN+rVV10": {"program": "VASP, shifted towards our DFT code", "charge": 2, "energy_eV": 2.22}, "HSE06": {"program": "our DFT code", "charge": 2, "energy_eV": 2.21, "by_charge_with_fermi_level_at_valence_band_top_eV": {"+2": 0.63, "+1": 1.64, "0": 2.77}}, "rev-vdW-DF2": {"program": "VASP, shifted towards our DFT code", "charge": 2, "energy_eV": 1.91}, "agreement": {"on_the_sign": "they agree", "spread_eV": 0.31, "spread_as_percent_of_the_mean_size": 15}}, "explaining_quantities": {"about": "These are for the first supercell, and the charges that came out stable, except those whose energy is only an estimate. Each functional relaxes from the last one's structure, and stops once it's predicted to gain under 8 meV more (16 in r²SCAN, after its first step), so distances may be a few hundredths of an Å off its own minimum, or still the last one's. One k-point can split bonds that should be equal, by as much as 6% for a soft centre in a narrow gap, and so a splitting of that size doesn't show a real distortion. A guest's move off its site may be false too. Orbitals are Kohn–Sham ones at the supercell's one k-point, which misses the band edges, and count from that functional's own valence-band top with no correction for the cell's charge, so they aren't transition levels. The nearest atoms needn't all be bonded.", "host_band_edges_on_r²SCAN+rVV10's_structure_with_the_mean_potentials_aligned": {"r²SCAN+rVV10": {"valence_band_top_eV": 0.0, "conduction_band_bottom_eV": 1.17}, "HSE06": {"valence_band_top_eV": -0.25, "conduction_band_bottom_eV": 1.32}}, "host_static_permittivity_in_r²SCAN_principal_values": [10.4, 10.4, 10.4], "r²SCAN+rVV10": {"moments_and_shares": "within VASP's atomic spheres", "nearest_atoms_of_the_replaced_atom_Å": {"Te": [2.81, 2.82, 2.83, 2.83]}, "by_charge": {"+2": {"no_atom_moved_in_this_functional": true, "nearest_atoms_Å": {"Te": [2.59, 2.59, 2.6, 2.6]}, "guest_off_its_site_Å": 0.02, "largest_move_of_a_host_atom_Å": 0.24, "the_cell's_moment_μB": 0, "highest_filled_orbital": {"eV": -0.15, "percent_on_the_guest": 0}, "lowest_empty_orbital": {"eV": 1.11, "percent_on_the_guest": 25}}, "+1": {"no_atom_moved_in_this_functional": true, "nearest_atoms_Å": {"Te": [2.67, 2.68, 2.73, 2.73]}, "guest_off_its_site_Å": 0.14, "largest_move_of_a_host_atom_Å": 0.25, "the_cell's_moment_μB": 1, "moment_on_the_guest_μB": 0.16, "highest_filled_orbital": {"eV": 0.66, "percent_on_the_guest": 24}, "lowest_empty_orbital": {"eV": 1.1, "percent_on_the_guest": 24}}, "0": {"no_atom_moved_in_this_functional": true, "nearest_atoms_Å": {"Te": [2.77, 2.78, 2.84, 2.85]}, "guest_off_its_site_Å": 0.3, "largest_move_of_a_host_atom_Å": 0.29, "the_cell's_moment_μB": 0, "highest_filled_orbital": {"eV": 0.74, "percent_on_the_guest": 23}, "lowest_empty_orbital": {"eV": 2.13, "percent_on_the_guest": 2}}}}, "HSE06": {"moments_and_shares": "Hirshfeld's and Voronoi's, in our DFT code", "nearest_atoms_of_the_replaced_atom_Å": {"Te": [2.81, 2.82, 2.83, 2.83]}, "by_charge": {"+2": {"nearest_atoms_Å": {"Te": [2.56, 2.56, 2.56, 2.56]}, "guest_off_its_site_Å": 0.01, "largest_move_of_a_host_atom_Å": 0.27, "the_cell's_moment_μB": 0, "highest_filled_orbital": {"eV": -0.19, "percent_on_the_guest": 0}, "lowest_empty_orbital": {"eV": 1.68, "percent_on_the_guest": 17}}, "+1": {"nearest_atoms_Å": {"Te": [2.65, 2.66, 2.72, 2.72]}, "guest_off_its_site_Å": 0.12, "largest_move_of_a_host_atom_Å": 0.26, "the_cell's_moment_μB": 1, "moment_on_the_guest_μB": 0.18, "highest_filled_orbital": {"eV": 0.83, "percent_on_the_guest": 19}, "lowest_empty_orbital": {"eV": 1.53, "percent_on_the_guest": 18}}, "0": {"no_atom_moved_in_this_functional": true, "nearest_atoms_Å": {"Te": [2.77, 2.78, 2.84, 2.85]}, "guest_off_its_site_Å": 0.3, "largest_move_of_a_host_atom_Å": 0.29, "the_cell's_moment_μB": 0, "highest_filled_orbital": {"eV": 0.79, "percent_on_the_guest": 18}, "lowest_empty_orbital": {"eV": 2.58, "percent_on_the_guest": 3}}}}, "DD-RSH-CAM": {"moments_and_shares": "Hirshfeld's and Voronoi's, in our DFT code", "nearest_atoms_of_the_replaced_atom_Å": {"Te": [2.81, 2.82, 2.83, 2.83]}, "by_charge": {"+2": {"nearest_atoms_Å": {"Te": [2.54, 2.54, 2.55, 2.55]}, "guest_off_its_site_Å": 0.01, "largest_move_of_a_host_atom_Å": 0.28, "the_cell's_moment_μB": 0, "highest_filled_orbital": {"eV": -0.19, "percent_on_the_guest": 0}, "lowest_empty_orbital": {"eV": 1.99, "percent_on_the_guest": 17}}, "+1": {"nearest_atoms_Å": {"Te": [2.64, 2.65, 2.7, 2.7]}, "guest_off_its_site_Å": 0.12, "largest_move_of_a_host_atom_Å": 0.27, "the_cell's_moment_μB": 1, "moment_on_the_guest_μB": 0.19, "highest_filled_orbital": {"eV": 0.9, "percent_on_the_guest": 19}, "lowest_empty_orbital": {"eV": 1.85, "percent_on_the_guest": 19}}, "0": {"nearest_atoms_Å": {"Te": [2.75, 2.76, 2.84, 2.85]}, "guest_off_its_site_Å": 0.3, "largest_move_of_a_host_atom_Å": 0.32, "the_cell's_moment_μB": 0, "highest_filled_orbital": {"eV": 0.86, "percent_on_the_guest": 19}, "lowest_empty_orbital": {"eV": 2.96, "percent_on_the_guest": 5}}}}}, "structure": {"host": {"relaxed_in": "r²SCAN+rVV10", "relaxed_by": "our DFT code", "cell": {"a": 6.517}, "sites": [["Cd", "4a", 0, 0, 0], ["Te", "4c", 0.25, 0.25, 0.25]], "starting_structure": "a measured one from the Crystallography Open Database"}, "defect_in_r²SCAN+rVV10": {"supercell_vectors_Å": [[9.775, 0.0, -9.775], [0.0, 9.775, -9.775], [9.775, 9.775, 0.0]], "the_16_nearest_atoms_from_the_guest_by_charge_Å": {"+2": [["Te", 1.49, 1.5, 1.5], ["Te", -1.49, 1.5, -1.5], ["Te", 1.5, -1.49, -1.5], ["Te", -1.5, -1.5, 1.5], ["Cd", -0.07, -3.26, -3.27], ["Cd", -3.27, -3.25, -0.08], ["Cd", 3.27, -3.25, 0.08], ["Cd", 0.08, -3.25, 3.28], ["Cd", -3.27, -0.05, -3.27], ["Cd", 3.27, -0.05, 3.28], ["Cd", -3.28, 0.1, 3.28], ["Cd", 3.29, 0.11, -3.29], ["Cd", -3.28, 3.3, 0.08], ["Cd", 3.28, 3.3, -0.07], ["Cd", 0.08, 3.3, -3.28], ["Cd", -0.08, 3.31, 3.29]], "+1": [["Te", 1.51, 1.61, 1.5], ["Te", -1.49, 1.66, -1.48], ["Te", -1.61, -1.44, 1.67], ["Te", 1.68, -1.44, -1.6], ["Cd", -3.26, -3.14, 0.04], ["Cd", 0.05, -3.14, -3.26], ["Cd", -3.21, 0.09, -3.21], ["Cd", 0.02, -3.15, 3.32], ["Cd", 3.33, -3.16, 0.02], ["Cd", 3.25, 0.06, 3.24], ["Cd", 0.09, 3.38, -3.23], ["Cd", -0.04, 3.35, 3.26], ["Cd", 3.27, 3.35, -0.05], ["Cd", -3.24, 3.38, 0.09], ["Cd", 3.36, 0.16, -3.29], ["Cd", -3.3, 0.17, 3.36]], "0": [["Te", -1.46, 1.86, -1.46], ["Te", 1.54, 1.74, 1.52], ["Te", -1.68, -1.34, 1.86], ["Te", 1.87, -1.36, -1.67], ["Cd", -3.2, -2.98, 0.14], ["Cd", 0.17, -2.99, -3.22], ["Cd", -3.14, 0.29, -3.15], ["Cd", 0.02, -3.0, 3.36], ["Cd", 3.4, -3.02, 0.01], ["Cd", 3.27, 0.24, 3.24], ["Cd", 0.12, 3.51, -3.17], ["Cd", -3.17, 3.52, 0.1], ["Cd", 3.44, 0.29, -3.27], ["Cd", 0.05, 3.46, 3.26], ["Cd", -3.28, 0.31, 3.44], ["Cd", 3.28, 3.46, 0.0]]}}}, "notes": {"on all the methods": ["Charges from +2 to 0 were calculated, in a supercell of 54 atoms whose images lie 13.8 Å apart. There, at one mean-value k-point, away from Γ, VASP relaxed 23 defect structures with PBEsol, and then, with r²SCAN+rVV10, the best at each charge that the defect held. A relaxation stops, often at its first step in the second functional, once it is predicted to gain under 4 meV more in the first or 8 meV in the second (16 after its first step), and that gain is counted. One that runs out of steps may have up to 50 meV left. The size correction (after Kumagai and Oba) uses a static permittivity of 10.4. Of the structures in PBEsol, 12 began from random distortions, at charges of +2, +1 and 0. Where PBEsol left other forms near the best there, the lowest few were relaxed in r²SCAN+rVV10 too. That stage found no clearly lower state that is counted.", "No run was made at a negative charge, since the search stops where PBEsol shows no level of the defect's own for more electrons, so such a state isn't ruled out.", "Only the nearest neighbours are listed, so longer bonds may be left out.", "Every value leaves out spin–orbit coupling, which in r²SCAN+rVV10 narrows the host's gap by 0.26 eV (22%).", "The host was relaxed with its symmetry kept. On a coarser k-mesh that both codes took, VASP's gap with the supercell's PAW files differs from our DFT code's in HSE06 by −0.092 eV (−5.8%), and in DD-RSH-CAM by −0.060 eV (−3.1%). The conduction-band bottom is set by our DFT code's gap, so depths below it from VASP's cells would change by as much against VASP's own.", "DD-RSH-CAM's share of exact exchange comes from the electronic permittivity in r²SCAN, and wasn't made self-consistent. Fitted to the screening in the random-phase approximation on r²SCAN's bands, its inverse range is 1.14 Å⁻¹.", "The search can still miss a lower structure. In 91 settled defects of a random sample, twelve further random starting structures at each charge that they held lowered the least energy at some Fermi level by over 0.1 eV in 11, in r²SCAN's first supercell. The median of those falls was 0.4 eV (17% of the gap), and the largest 1.9 eV. Counting unstable charges too, 27 of 424 states fell by over 0.1 eV. This record's values include no such further random structures.", "To scale any error here, 0.1 eV is 6.3% of this crystal's gap in HSE06. The tests and other runs of ours that the methods' notes cite mostly used earlier builds of the programs."], "on r²SCAN+rVV10": ["Aligned by the mean electrostatic potential, HSE06's valence-band top lies 0.25 eV below r²SCAN+rVV10's, and its conduction-band bottom 0.15 eV above r²SCAN+rVV10's, whose gap is 1.17 eV with the supercell's settings. Unless it is said below, a deep level stays put while those edges move, so its depth changes by that edge's shift.", "With r²SCAN+rVV10, VASP also relaxed the states that are stable or nearly so in a larger supercell, of 128 atoms whose images lie 18.4 Å apart, and corrected them likewise. That changed their energies by −0.07 eV at +2, +0.03 eV at +1 and +0.14 eV at 0. In that cell they and the perfect crystal were last relaxed with four k-points in place of one, which by itself changed their energies by up to 0.04 eV. The results include those changes, while the structures and the relaxation that follows a capture are the first cell's. Any other charge takes the change of the nearest one that was repeated. Counting from the valence-band top, the first cell alone gave (+2/+1) at 0.80 eV; (+1/0) at 1.03 eV. A still larger cell might move (+2/+1) and (+1/0) by up to as much again, either way.", "At a charge of +2, it has 4 Te at 2.59 Å, where Cd had 4 Te at 2.82 Å. At a charge of +1, with one unpaired electron and 74% of the atoms' spin on one Si and three Te, it has 4 Te at 2.67 to 2.73 Å, where Cd had 4 Te at 2.82 Å. At a charge of 0, it has 4 Te at 2.77 to 2.85 Å, where Cd had 4 Te at 2.82 Å, and lies 0.3 Å off the site.", "At a charge of +1 the defect can capture a hole from the valence-band top, which frees 0.90 eV. The atoms then move, by 5.4 amu^½ Å in mass-weighted distance, and give 0.43 eV to phonons, so the emission peaks at 0.47 eV. Of that relaxation, 0.07 eV is the correction for the cell's size, mostly for the ions' polarisation beyond it. The motion and its forces are only those within the cell. By the forces that set off that motion, the phonons' mean energy is 15 meV, and so the Huang–Rhys factor is 29. That makes the band 0.19 eV wide at half its height in the cold, and 0.35 eV at 300 K. The two states' parabolas cross 0.13 eV up, which is the classical barrier to capture without light. Any error in HSE06's gap passes into these energies. Stiff modes rule the phonons' mean energy, so the Huang–Rhys factor is a lower bound. In our tests of an earlier version of this method in GaN, emission peaks were 0.15 to 0.9 eV too low, or 4 to 26% of its gap.", "These further numbers aren't settled. At a charge of +1 the search for a trapped electron found one that is bound by 0.89 eV, but only 24% of it lies on its leading atom. The distortion that traps the electron costs 0.37 eV, so that its light would peak at 0.32 eV.", "With the Fermi level less than 0.12 eV above the valence-band top its energy is below zero, so it would form until it had pushed the Fermi level back.", "The charge +1 is stable by only 0.12 eV, which is within this method's error, so it may not be stable at all.", "The chemical potentials rest on energies at 0 K in r²SCAN+rVV10, by our DFT code, of the elements, the host and any competing phases, each relaxed within its symmetry and searched for lower magnetic states in small cells. Those phases were picked from lists of known and predicted crystals by earlier calculations and learned potentials' estimates, so one may have been missed. Unmeasured cells that seem to be only the host with a little of the guest weren't counted.", "The potentials depend on a compound of which our lists have no measured structure. If it isn't really so stable, the defect would usually cost less."], "on HSE06": ["Our DFT code then relaxed the perfect cell and three of the defect's structures in HSE06, on the same lattice but without dispersion forces. The perfect cell's atoms hardly moved. The valence-band top is the perfect cell's highest level, moved by HSE06's step from its k-point to the true top, and the gap of 1.6 eV is HSE06's by our DFT code.", "At each structure's end our DFT code searched for a lower electronic state, with the net spin free. The atoms were held in that search, so it can miss a state that is lower only once they have moved. For the states that count it found none more than 0.03 eV lower.", "With r²SCAN+rVV10, VASP also relaxed the states that are stable or nearly so in a larger supercell, of 128 atoms whose images lie 18.4 Å apart, and corrected them likewise. That changed their energies by −0.07 eV at +2, +0.03 eV at +1 and +0.14 eV at 0. In that cell they and the perfect crystal were last relaxed with four k-points in place of one, which by itself changed their energies by up to 0.04 eV. HSE06 wasn't run in that cell, and its energies at those charges are given the same changes. A still larger cell might move a level by up to as much again, either way. Any other charge takes the change of the nearest one that was repeated.", "As the Fermi level rises through the gap, the defect's charge goes from +2 to +1, then 0. (+2/+1) lies 1.00 eV above the valence-band top and 0.57 eV below the conduction-band bottom. (+1/0) lies 1.14 eV above the valence-band top and 0.44 eV below the conduction-band bottom. No negative state was found to be stable in the gap.", "Counting from the valence-band top, the study from r²SCAN+rVV10's energies, in the same gap, has (+2/+1) at 0.90 eV; (+1/0) at 1.14 eV.", "At a charge of +2, it has 4 Te at 2.56 Å, where Cd had 4 Te at 2.82 Å. At a charge of +1, with one unpaired electron and 74% of the atoms' spin on one Si and four Te, it has 4 Te at 2.65 to 2.72 Å, where Cd had 4 Te at 2.82 Å. At a charge of 0, it has 4 Te at 2.77 to 2.85 Å, where Cd had 4 Te at 2.82 Å, and lies 0.3 Å off the site.", "The defect's own relaxation in HSE06 gained 0.01 eV at +2, 0.01 eV at +1 and 0.00 eV at 0.", "At a charge of +1 the defect can capture a hole from the valence-band top, which frees 1.00 eV. The atoms then move, by 5.3 amu^½ Å in mass-weighted distance, and give 0.46 eV to phonons, so the emission peaks at 0.54 eV. Of that relaxation, 0.08 eV is the correction for the cell's size, mostly for the ions' polarisation beyond it. The motion and its forces are only those within the cell. By the forces that set off that motion, the phonons' mean energy is 15 meV, and so the Huang–Rhys factor is 31. That makes the band 0.20 eV wide at half its height in the cold, and 0.37 eV at 300 K. The two states' parabolas cross 0.16 eV up, which is the classical barrier to capture without light. Any error in HSE06's gap passes into these energies. Stiff modes rule the phonons' mean energy, so the Huang–Rhys factor is a lower bound. This hybrid's light, as it's calculated here, wasn't checked against measurement.", "The charge +1 is stable by only 0.07 eV, which is within this method's error, so it may not be stable at all."], "on DD-RSH-CAM": ["Our DFT code then relaxed the perfect cell and three of the defect's structures in DD-RSH-CAM, on the same lattice but without dispersion forces. The perfect cell's atoms hardly moved. The valence-band top is the perfect cell's highest level, moved by DD-RSH-CAM's step from its k-point to the true top, and the gap of 2.0 eV is DD-RSH-CAM's by our DFT code. DD-RSH-CAM's share of exact exchange falls from 100% at short range to 13% at long range, which is the inverse of the crystal's electronic permittivity, and is half way between at 0.4 Å.", "At each structure's end our DFT code searched for a lower electronic state, with the net spin free. The atoms were held in that search, so it can miss a state that is lower only once they have moved. For the states that count it found none more than 0.03 eV lower.", "With r²SCAN+rVV10, VASP also relaxed the states that are stable or nearly so in a larger supercell, of 128 atoms whose images lie 18.4 Å apart, and corrected them likewise. That changed their energies by −0.07 eV at +2, +0.03 eV at +1 and +0.14 eV at 0. In that cell they and the perfect crystal were last relaxed with four k-points in place of one, which by itself changed their energies by up to 0.04 eV. DD-RSH-CAM wasn't run in that cell, and its energies at those charges are given the same changes. A still larger cell might move a level by up to as much again, either way. Any other charge takes the change of the nearest one that was repeated.", "As the Fermi level rises through the gap, the defect's charge goes from +2 to +1, then 0. (+2/+1) lies 1.19 eV above the valence-band top and 0.78 eV below the conduction-band bottom. (+1/0) lies 1.33 eV above the valence-band top and 0.64 eV below the conduction-band bottom. No negative state was found to be stable in the gap.", "Counting from the valence-band top, the study from r²SCAN+rVV10's energies, in HSE06's gap of 1.6 eV, has (+2/+1) at 0.90 eV; (+1/0) at 1.14 eV. That puts (+2/+1) 0.68 eV and (+1/0) 0.44 eV below HSE06's conduction-band bottom.", "At a charge of +2, it has 4 Te at 2.55 Å, where Cd had 4 Te at 2.82 Å. At a charge of +1, with one unpaired electron and 75% of the atoms' spin on one Si and four Te, it has 4 Te at 2.64 to 2.70 Å, where Cd had 4 Te at 2.82 Å. At a charge of 0, it has 4 Te at 2.75 to 2.85 Å, where Cd had 4 Te at 2.82 Å, and lies 0.3 Å off the site.", "The defect's own relaxation in DD-RSH-CAM gained 0.02 eV at +2, 0.01 eV at +1 and 0.01 eV at 0.", "At a charge of +1 the defect can capture a hole from the valence-band top, which frees 1.19 eV. The atoms then move, by 5.3 amu^½ Å in mass-weighted distance, and give 0.46 eV to phonons, so the emission peaks at 0.72 eV. Of that relaxation, 0.08 eV is the correction for the cell's size, mostly for the ions' polarisation beyond it. The motion and its forces are only those within the cell. By the forces that set off that motion, the phonons' mean energy is 15 meV, and so the Huang–Rhys factor is 30. That makes the band 0.20 eV wide at half its height in the cold, and 0.37 eV at 300 K. The two states' parabolas cross 0.28 eV up, which is the classical barrier to capture without light. Any error in DD-RSH-CAM's gap passes into these energies. Stiff modes rule the phonons' mean energy, so the Huang–Rhys factor is a lower bound. This hybrid's light, as it's calculated here, wasn't checked against measurement.", "The charge +1 is stable by only 0.07 eV, which is within this method's error, so it may not be stable at all."]}, "run_times": ["HSE06 single point, with a search for lower states, in our DFT code, 2 runs (54 atoms): 177 to 442 s each on 8 vCPUs (AMD EPYC, Intel Xeon).", "HSE06 relaxation, with a search for lower states, in our DFT code, 4 runs (54 atoms): 151 to 1,321 s each on 8 vCPUs (AMD EPYC, Intel Xeon).", "HSE06 band edges of the host in our DFT code (2 atoms): 4 s on 16 vCPUs (AMD EPYC).", "DD-RSH-CAM single point, with a search for lower states, in our DFT code, 2 runs (54 atoms): 207 to 529 s each on 8 vCPUs (AMD EPYC).", "DD-RSH-CAM relaxation, with a search for lower states, in our DFT code, 4 runs (54 atoms): 184 to 3,915 s each on 8 vCPUs (AMD EPYC, Intel Xeon).", "DD-RSH-CAM band edges of the host in our DFT code (2 atoms): 7 s on 16 vCPUs (AMD EPYC).", "HSE06 single point of a reference in our DFT code, 2 runs (2 atoms): 7 to 17 s each on 8 vCPUs (AMD EPYC).", "r²SCAN+rVV10 single point, with a search for lower states, in our DFT code, 4 runs (54 atoms): 55 to 143 s each on 8 vCPUs (AMD EPYC).", "r²SCAN+rVV10 single point of a reference in our DFT code, 2 runs (2 atoms): 3 to 4 s each on 8 vCPUs (AMD EPYC).", "G₀W₀ of the host in our DFT code (2 atoms): 11 s on 16 vCPUs (AMD EPYC).", "G₀W₀ of a doped supercell in our DFT code, 2 runs (54 atoms): 140 to 165 s each on 16 vCPUs (AMD EPYC, Intel Xeon)."]}